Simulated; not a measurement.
{"material": "amorphous Zr₀.₈La₀.₂O₁.₆₃N₀.₁₈ on GaN", "family": "amorphous insulators on GaN and silicon carbide", "design": {"channel": "GaN", "host": "Zr", "guest": "La", "share": 0.2, "nitrogen": 0.1}, "what": "one periodic stack of amorphous Zr₀.₈La₀.₂O₁.₆₃N₀.₁₈ and GaN(0001), with two interfaces", "formula": "Ga120La7Zr28H18N127O65", "method": "Quenched from the melt with the learned potential PET-MAD, and partly relaxed in r²SCAN with the channel's inner planes held. The barriers use this stack's line-up, HSE06 edges for the channel, and dielectric-dependent PBE0 edges for the vibrating glass. The channel is two mirrored halves, whose backs are capped with hydrogen and face each other across a gap.", "check_against_measurements": {"summary": "Barriers for holes were compared with 18 photoemission values from three groups, mostly of simple oxides on GaN. A change of insulator within one group's values was 0.63 eV off, against 1.03 eV for predicting no change, but among the metal oxides alone it was hardly better than predicting no change. Barriers for electrons failed the same check (1.6 eV off, no better than no change), and oxynitrides, the interface's own dipole and the other properties are unchecked.", "properties": {"barrier for holes": {"bar": "missed, with an error in a change of 0.63 eV, where 0.5 was allowed and predicting no change gives 1.03", "least_change_taken_as_resolved": "0.65 eV"}}, "failed": {"barrier for electrons": "an error in a change of 1.63 eV, against a bar of 0.50 and 1.60 for predicting no change"}}, "known_limit": "Against 12 measured cases on GaN and SiC, ten of this method's conduction edges were within about 0.8 eV, as often high as low. MgO's was about 3 eV too low, and that of an oxide of Al and Ti 1.5 eV too high. So a change in the barrier for electrons between insulators was no better than predicting none.", "caveats": ["By our own rule, a cell is partly crystallised if its cations' strongest Bragg peak is over half a perfect crystal's. Glassy ones have 0.15 to 0.4 of it, and some lie between.", "The hybrid's gaps of these glasses can miss those of real films by about 2 eV either way. Silica's is 9.9 eV against a measured 8.9 (Afanas'ev and Stesmans, 2000), and MgO's barriers on GaN are 2.3 eV for holes and 0.1 for electrons, against a measured 1.2 and 2.8 (Supardan and colleagues, 2019)."], "against_photoemission": "This very pair wasn't compared. In the check's ZrO₂ on GaN, the insulator's conduction edge over the channel's valence edge is 0.32 eV below one group's measured value, and the barrier for holes is 0.75 eV above one group's measured value. Nitrogen moves the valence edge, and this design may miss by another amount.", "quench_ps": 13.8, "partly_crystallised": false, "strongest_bragg_peak_of_the_cations": 0.336, "barriers_ev": {"electrons": 1.473, "holes": -0.008}, "r2scan_gap_at_one_k_point_ev": 1.855, "largest_force_left_ev_angstrom": 0.03, "structure_from_learned_potential": {"lattice_angstrom": [[9.567, 5.524, 0.0], [-9.567, 5.524, 0.0], [0.0, 0.0, 44.837]], "sites_fractional": [["Ga", 0.0011, 0.4985, 0.6268], ["Ga", 0.1678, 0.8325, 0.6167], ["Ga", 0.0015, 0.0041, 0.6222], ["Ga", 0.1701, 0.336, 0.626], ["Ga", 0.3439, 0.6675, 0.6276], ["Ga", 0.3343, 0.1657, 0.6254], ["Ga", 0.5028, 0.4964, 0.6266], ["Ga", 0.6725, 0.8318, 0.6254], ["Ga", 0.5027, 0.9976, 0.6279], ["Ga", 0.6731, 0.3366, 0.6263], ["Ga", 0.8363, 0.6657, 0.6244], ["Ga", 0.8366, 0.1673, 0.6274], ["N", 0.1717, 0.6655, 0.6131], ["N", 0.3364, 0.9998, 0.6113], ["N", 0.1714, 0.1705, 0.611], ["N", 0.336, 0.4997, 0.6114], ["N", 0.5056, 0.834, 0.6119], ["N", 0.5027, 0.3284, 0.6112], ["N", 0.669, 0.6637, 0.6112], ["N", 0.8338, 0.002, 0.6106], ["N", 0.6683, 0.1661, 0.6131], ["N", 0.8388, 0.5012, 0.6109], ["N", 0.0018, 0.8349, 0.6098], ["N", 0.003, 0.3345, 0.6118], ["Ga", 0.1674, 0.6635, 0.5675], ["Ga", 0.3365, 0.0026, 0.567], ["Ga", 0.1682, 0.1684, 0.5675], ["Ga", 0.3338, 0.4997, 0.5682], ["Ga", 0.5007, 0.8334, 0.5684], ["Ga", 0.5009, 0.3333, 0.568], ["Ga", 0.666, 0.6659, 0.5678], ["Ga", 0.8322, 0.0006, 0.5674], ["Ga", 0.6671, 0.1667, 0.5689], ["Ga", 0.8337, 0.4995, 0.5677], ["Ga", 0.9983, 0.8332, 0.5661], ["Ga", 0.0002, 0.3328, 0.5683], ["N", 0.0, 0.5, 0.5536], ["N", 0.1667, 0.8333, 0.5536], ["N", 0.0, 0.0, 0.5536], ["N", 0.1667, 0.3333, 0.5536], ["N", 0.3333, 0.6667, 0.5536], ["N", 0.3333, 0.1667, 0.5536], ["N", 0.5, 0.5, 0.5536], ["N", 0.6667, 0.8333, 0.5536], ["N", 0.5, 0.0, 0.5536], ["N", 0.6667, 0.3333, 0.5536], ["N", 0.8333, 0.6667, 0.5536], ["N", 0.8333, 0.1667, 0.5536], ["Ga", 0.0, 0.5, 0.5099], ["Ga", 0.1667, 0.8333, 0.5099], ["Ga", 0.0, 0.0, 0.5099], ["Ga", 0.1667, 0.3333, 0.5099], ["Ga", 0.3333, 0.6667, 0.5099], ["Ga", 0.3333, 0.1667, 0.5099], ["Ga", 0.5, 0.5, 0.5099], ["Ga", 0.6667, 0.8333, 0.5099], ["Ga", 0.5, 0.0, 0.5099], ["Ga", 0.6667, 0.3333, 0.5099], ["Ga", 0.8333, 0.6667, 0.5099], ["Ga", 0.8333, 0.1667, 0.5099], ["N", 0.1667, 0.6667, 0.4956], ["N", 0.3333, 1.0, 0.4956], ["N", 0.1667, 0.1667, 0.4956], ["N", 0.3333, 0.5, 0.4956], ["N", 0.5, 0.8333, 0.4956], ["N", 0.5, 0.3333, 0.4956], ["N", 0.6667, 0.6667, 0.4956], ["N", 0.8333, 1.0, 0.4956], ["N", 0.6667, 0.1667, 0.4956], ["N", 0.8333, 0.5, 0.4956], ["N", 0.0, 0.8333, 0.4956], ["N", 1.0, 0.3333, 0.4956], ["Ga", 0.1667, 0.6667, 0.452], ["Ga", 0.3333, 1.0, 0.452], ["Ga", 0.1667, 0.1667, 0.452], ["Ga", 0.3333, 0.5, 0.452], ["Ga", 0.5, 0.8333, 0.452], ["Ga", 0.5, 0.3333, 0.452], ["Ga", 0.6667, 0.6667, 0.452], ["Ga", 0.8333, 1.0, 0.452], ["Ga", 0.6667, 0.1667, 0.452], ["Ga", 0.8333, 0.5, 0.452], ["Ga", 0.0, 0.8333, 0.452], ["Ga", 1.0, 0.3333, 0.452], ["N", 0.0, 0.5, 0.4377], ["N", 0.1667, 0.8333, 0.4377], ["N", 0.0, 0.0, 0.4377], ["N", 0.1667, 0.3333, 0.4377], ["N", 0.3333, 0.6667, 0.4377], ["N", 0.3333, 0.1667, 0.4377], ["N", 0.5, 0.5, 0.4377], ["N", 0.6667, 0.8333, 0.4377], ["N", 0.5, 0.0, 0.4377], ["N", 0.6667, 0.3333, 0.4377], ["N", 0.8333, 0.6667, 0.4377], ["N", 0.8333, 0.1667, 0.4377], ["Ga", 0.0, 0.5, 0.3941], ["Ga", 0.1667, 0.8333, 0.3941], ["Ga", 0.0, 0.0, 0.3941], ["Ga", 0.1667, 0.3333, 0.3941], ["Ga", 0.3333, 0.6667, 0.3941], ["Ga", 0.3333, 0.1667, 0.3941], ["Ga", 0.5, 0.5, 0.3941], ["Ga", 0.6667, 0.8333, 0.3941], ["Ga", 0.5, 0.0, 0.3941], ["Ga", 0.6667, 0.3333, 0.3941], ["Ga", 0.8333, 0.6667, 0.3941], ["Ga", 0.8333, 0.1667, 0.3941], ["N", 0.1667, 0.6667, 0.3798], ["N", 0.3333, 1.0, 0.3798], ["N", 0.1667, 0.1667, 0.3798], ["N", 0.3333, 0.5, 0.3798], ["N", 0.5, 0.8333, 0.3798], ["N", 0.5, 0.3333, 0.3798], ["N", 0.6667, 0.6667, 0.3798], ["N", 0.8333, 1.0, 0.3798], ["N", 0.6667, 0.1667, 0.3798], ["N", 0.8333, 0.5, 0.3798], ["N", 0.0, 0.8333, 0.3798], ["N", 1.0, 0.3333, 0.3798], ["H", 0.3333, 1.0, 0.357], ["H", 0.1667, 0.1667, 0.357], ["H", 0.3333, 0.5, 0.357], ["H", 0.5, 0.8333, 0.357], ["H", 0.6667, 0.6667, 0.357], ["H", 0.6667, 0.1667, 0.357], ["H", 0.8333, 0.5, 0.357], ["H", 0.0, 0.8333, 0.357], ["H", 1.0, 0.3333, 0.357], ["Ga", 0.9987, 0.5004, 0.0009], ["Ga", 0.1657, 0.8332, 0.997], ["Ga", 0.0013, 0.0031, 0.0005], ["Ga", 0.1695, 0.3307, 0.9984], ["Ga", 0.3311, 0.6665, 0.9996], ["Ga", 0.3336, 0.1684, 0.0026], ["Ga", 0.4994, 0.5017, 0.0008], ["Ga", 0.6658, 0.8346, 0.0012], ["Ga", 0.4982, 0.0064, 0.0004], ["Ga", 0.6671, 0.338, 0.0007], ["Ga", 0.8319, 0.6743, 0.9968], ["Ga", 0.8342, 0.1683, 0.0081], ["N", 0.1656, 0.6673, 0.0137], ["N", 0.3306, 0.9985, 0.0145], ["N", 0.1658, 0.1671, 0.0153], ["N", 0.3304, 0.5001, 0.0139], ["N", 0.4989, 0.8372, 0.0135], ["N", 0.5012, 0.336, 0.0153], ["N", 0.667, 0.6699, 0.0144], ["N", 0.8328, 0.0004, 0.0152], ["N", 0.6671, 0.1699, 0.0147], ["N", 0.8333, 0.5065, 0.0136], ["N", 1.0, 0.8349, 0.0132], ["N", 0.0033, 0.3342, 0.0143], ["Ga", 0.1671, 0.6677, 0.0574], ["Ga", 0.3319, 0.9988, 0.0579], ["Ga", 0.1664, 0.167, 0.0583], ["Ga", 0.3329, 0.5, 0.0576], ["Ga", 0.4995, 0.8335, 0.0577], ["Ga", 0.5002, 0.334, 0.0584], ["Ga", 0.6675, 0.6666, 0.0578], ["Ga", 0.8336, 0.9983, 0.0592], ["Ga", 0.665, 0.167, 0.059], ["Ga", 0.8335, 0.5019, 0.0574], ["Ga", 0.0002, 0.8326, 0.057], ["Ga", 0.003, 0.3355, 0.0587], ["N", 0.0, 0.5, 0.0722], ["N", 0.1667, 0.8333, 0.0722], ["N", 0.0, 0.0, 0.0722], ["N", 0.1667, 0.3333, 0.0722], ["N", 0.3333, 0.6667, 0.0722], ["N", 0.3333, 0.1667, 0.0722], ["N", 0.5, 0.5, 0.0722], ["N", 0.6667, 0.8333, 0.0722], ["N", 0.5, 0.0, 0.0722], ["N", 0.6667, 0.3333, 0.0722], ["N", 0.8333, 0.6667, 0.0722], ["N", 0.8333, 0.1667, 0.0722], ["Ga", 0.0, 0.5, 0.1158], ["Ga", 0.1667, 0.8333, 0.1158], ["Ga", 0.0, 0.0, 0.1158], ["Ga", 0.1667, 0.3333, 0.1158], ["Ga", 0.3333, 0.6667, 0.1158], ["Ga", 0.3333, 0.1667, 0.1158], ["Ga", 0.5, 0.5, 0.1158], ["Ga", 0.6667, 0.8333, 0.1158], ["Ga", 0.5, 0.0, 0.1158], ["Ga", 0.6667, 0.3333, 0.1158], ["Ga", 0.8333, 0.6667, 0.1158], ["Ga", 0.8333, 0.1667, 0.1158], ["N", 0.1667, 0.6667, 0.1301], ["N", 0.3333, 1.0, 0.1301], ["N", 0.1667, 0.1667, 0.1301], ["N", 0.3333, 0.5, 0.1301], ["N", 0.5, 0.8333, 0.1301], ["N", 0.5, 0.3333, 0.1301], ["N", 0.6667, 0.6667, 0.1301], ["N", 0.8333, 1.0, 0.1301], ["N", 0.6667, 0.1667, 0.1301], ["N", 0.8333, 0.5, 0.1301], ["N", 0.0, 0.8333, 0.1301], ["N", 1.0, 0.3333, 0.1301], ["Ga", 0.1667, 0.6667, 0.1738], ["Ga", 0.3333, 1.0, 0.1738], ["Ga", 0.1667, 0.1667, 0.1738], ["Ga", 0.3333, 0.5, 0.1738], ["Ga", 0.5, 0.8333, 0.1738], ["Ga", 0.5, 0.3333, 0.1738], ["Ga", 0.6667, 0.6667, 0.1738], ["Ga", 0.8333, 1.0, 0.1738], ["Ga", 0.6667, 0.1667, 0.1738], ["Ga", 0.8333, 0.5, 0.1738], ["Ga", 0.0, 0.8333, 0.1738], ["Ga", 1.0, 0.3333, 0.1738], ["N", 0.0, 0.5, 0.188], ["N", 0.1667, 0.8333, 0.188], ["N", 0.0, 0.0, 0.188], ["N", 0.1667, 0.3333, 0.188], ["N", 0.3333, 0.6667, 0.188], ["N", 0.3333, 0.1667, 0.188], ["N", 0.5, 0.5, 0.188], ["N", 0.6667, 0.8333, 0.188], ["N", 0.5, 0.0, 0.188], ["N", 0.6667, 0.3333, 0.188], ["N", 0.8333, 0.6667, 0.188], ["N", 0.8333, 0.1667, 0.188], ["Ga", 0.0, 0.5, 0.2317], ["Ga", 0.1667, 0.8333, 0.2317], ["Ga", 0.0, 0.0, 0.2317], ["Ga", 0.1667, 0.3333, 0.2317], ["Ga", 0.3333, 0.6667, 0.2317], ["Ga", 0.3333, 0.1667, 0.2317], ["Ga", 0.5, 0.5, 0.2317], ["Ga", 0.6667, 0.8333, 0.2317], ["Ga", 0.5, 0.0, 0.2317], ["Ga", 0.6667, 0.3333, 0.2317], ["Ga", 0.8333, 0.6667, 0.2317], ["Ga", 0.8333, 0.1667, 0.2317], ["N", 0.1667, 0.6667, 0.246], ["N", 0.3333, 1.0, 0.246], ["N", 0.1667, 0.1667, 0.246], ["N", 0.3333, 0.5, 0.246], ["N", 0.5, 0.8333, 0.246], ["N", 0.5, 0.3333, 0.246], ["N", 0.6667, 0.6667, 0.246], ["N", 0.8333, 1.0, 0.246], ["N", 0.6667, 0.1667, 0.246], ["N", 0.8333, 0.5, 0.246], ["N", 0.0, 0.8333, 0.246], ["N", 1.0, 0.3333, 0.246], ["H", 0.3333, 1.0, 0.2687], ["H", 0.1667, 0.1667, 0.2687], ["H", 0.3333, 0.5, 0.2687], ["H", 0.5, 0.8333, 0.2687], ["H", 0.6667, 0.6667, 0.2687], ["H", 0.6667, 0.1667, 0.2687], ["H", 0.8333, 0.5, 0.2687], ["H", 0.0, 0.8333, 0.2687], ["H", 1.0, 0.3333, 0.2687], ["N", 0.394, 0.3041, 0.908], ["Zr", 0.8702, 0.8467, 0.6905], ["N", 0.8011, 0.1608, 0.8392], ["Zr", 0.5005, 0.8553, 0.9408], ["O", 0.0527, 0.6608, 0.7771], ["O", 0.193, 0.4869, 0.7873], ["O", 0.155, 0.9294, 0.809], ["Zr", 0.1182, 0.0869, 0.8215], ["N", 0.4853, 0.4609, 0.667], ["O", 0.5636, 0.1547, 0.8935], ["N", 0.3293, 0.3052, 0.7153], ["O", 0.7299, 0.9453, 0.7876], ["O", 0.1884, 0.4826, 0.7234], ["O", 0.8758, 0.6862, 0.6649], ["Zr", 0.9873, 0.3311, 0.6949], ["N", 0.347, 0.7759, 0.7867], ["O", 0.6786, 0.443, 0.9088], ["O", 0.9184, 0.3139, 0.8946], ["Zr", 0.1307, 0.8334, 0.9132], ["O", 0.1609, 0.3293, 0.6688], ["O", 0.3364, 0.1744, 0.9619], ["O", 0.1654, 0.3092, 0.9575], ["O", 0.6376, 0.7146, 0.9009], ["La", 0.7687, 0.3738, 0.8641], ["O", 0.2288, 0.9256, 0.7521], ["O", 0.4461, 0.8336, 0.8991], ["La", 0.1214, 0.4517, 0.924], ["O", 0.9773, 0.4719, 0.9603], ["O", 0.5701, 0.8045, 0.8344], ["Zr", 0.4655, 0.6975, 0.8732], ["O", 0.9915, 0.4908, 0.6684], ["O", 0.3445, 0.6857, 0.9582], ["O", 0.6592, 0.4315, 0.7216], ["O", 0.2127, 0.8611, 0.8711], ["O", 0.8489, 0.2474, 0.7754], ["O", 0.2661, 0.1516, 0.8551], ["O", 0.8629, 0.3768, 0.721], ["Zr", 0.8492, 0.0708, 0.7545], ["La", 0.0909, 0.6921, 0.8332], ["O", 0.7956, 0.9108, 0.7244], ["O", 0.8052, 0.0008, 0.9048], ["Zr", 0.1541, 0.1549, 0.6933], ["O", 0.5461, 0.2703, 0.8411], ["La", 0.2302, 0.3274, 0.7595], ["O", 0.9408, 0.9805, 0.8443], ["O", 0.4396, 0.9813, 0.8327], ["O", 0.823, 0.7277, 0.7762], ["Zr", 0.6525, 0.5796, 0.7517], ["Zr", 0.3713, 0.5133, 0.694], ["O", 0.0682, 0.6843, 0.7196], ["Zr", 0.9746, 0.303, 0.8119], ["Zr", 0.85, 0.5278, 0.6954], ["O", 0.3164, 0.1396, 0.6676], ["Zr", 0.8333, 0.8683, 0.9307], ["O", 0.0263, 0.1943, 0.7224], ["O", 0.0298, 0.1477, 0.7859], ["O", 0.5576, 0.0988, 0.7819], ["O", 0.3691, 0.6603, 0.6677], ["Zr", 0.0116, 0.7833, 0.7521], ["O", 0.7079, 0.8335, 0.6658], ["N", 0.8226, 0.6832, 0.9536], ["La", 0.5795, 0.882, 0.7022], ["O", 0.6336, 0.4066, 0.7772], ["Zr", 0.5387, 0.5157, 0.9195], ["O", 0.07, 0.9557, 0.7139], ["Zr", 0.4964, 0.3084, 0.6913], ["O", 0.5014, 0.5113, 0.9606], ["O", 0.7063, 0.0929, 0.7311], ["O", 0.4976, 0.5515, 0.7837], ["O", 0.6915, 0.3714, 0.6672], ["O", 0.5066, 0.0238, 0.9584], ["Zr", 0.9204, 0.1481, 0.8761], ["O", 0.0017, 0.6154, 0.9072], ["O", 0.3535, 0.523, 0.9005], ["O", 0.1635, 0.8246, 0.9565], ["O", 0.1079, 0.2687, 0.8419], ["O", 0.6682, 0.3355, 0.9597], ["Zr", 0.8438, 0.5238, 0.9381], ["O", 0.9906, 0.0171, 0.9596], ["Zr", 0.3476, 0.9596, 0.7885], ["Zr", 0.4989, 0.3767, 0.8123], ["O", 0.4748, 0.9717, 0.668], ["O", 0.2899, 0.6339, 0.8473], ["O", 0.5304, 0.6258, 0.7234], ["O", 0.3155, 0.233, 0.7963], ["O", 0.1151, 0.2372, 0.9003], ["Zr", 0.5015, 0.2098, 0.9302], ["O", 0.8508, 0.6225, 0.8432], ["O", 0.9695, 0.4525, 0.8328], ["O", 0.8371, 0.6849, 0.7214], ["O", 0.8575, 0.1842, 0.6681], ["N", 0.4537, 0.4989, 0.8438], ["Zr", 0.636, 0.0132, 0.8156], ["O", 0.6733, 0.8595, 0.9595], ["O", 0.3576, 0.7876, 0.7242], ["O", 0.3043, 0.0394, 0.9135], ["La", 0.2897, 0.9291, 0.7013], ["Zr", 0.2989, 0.3441, 0.8713], ["Zr", 0.3881, 0.0661, 0.8674], ["O", 0.0257, 0.9365, 0.9102], ["Zr", 0.3796, 0.6289, 0.8084], ["O", 0.0067, 0.0077, 0.6628], ["Zr", 0.1814, 0.1479, 0.9324], ["Zr", 0.2016, 0.6455, 0.7499], ["O", 0.4983, 0.1524, 0.721], ["Zr", 0.669, 0.2473, 0.7474], ["La", 0.7722, 0.7606, 0.8265]]}, "structure_after_r2scan": {"lattice_angstrom": [[9.567, 5.524, 0.0], [-9.567, 5.524, 0.0], [0.0, 0.0, 44.837]], "sites_fractional": [["Ga", 0.9978, 0.4969, 0.6272], ["Ga", 0.1662, 0.8315, 0.617], ["Ga", 0.999, 0.0021, 0.6225], ["Ga", 0.167, 0.3348, 0.6263], ["Ga", 0.3414, 0.6662, 0.6274], ["Ga", 0.3313, 0.1642, 0.6258], ["Ga", 0.4993, 0.4947, 0.6272], ["Ga", 0.6703, 0.8306, 0.6256], ["Ga", 0.4995, 0.9959, 0.628], ["Ga", 0.6698, 0.335, 0.6268], ["Ga", 0.8336, 0.6641, 0.6248], ["Ga", 0.8338, 0.1655, 0.6274], ["N", 0.1689, 0.664, 0.6129], ["N", 0.3342, 0.9991, 0.6111], ["N", 0.1686, 0.1692, 0.6112], ["N", 0.333, 0.498, 0.6113], ["N", 0.5037, 0.8329, 0.6118], ["N", 0.5, 0.3271, 0.6114], ["N", 0.6666, 0.6622, 0.6114], ["N", 0.832, 0.0007, 0.6106], ["N", 0.6658, 0.1649, 0.6131], ["N", 0.836, 0.4997, 0.6111], ["N", 0.9996, 0.8332, 0.61], ["N", 0.0004, 0.3335, 0.6118], ["Ga", 0.1671, 0.6632, 0.5677], ["Ga", 0.3363, 0.0026, 0.5672], ["Ga", 0.1679, 0.1685, 0.5678], ["Ga", 0.3335, 0.4994, 0.5684], ["Ga", 0.5007, 0.8335, 0.5685], ["Ga", 0.5007, 0.3332, 0.5684], ["Ga", 0.6657, 0.6657, 0.5681], ["Ga", 0.8319, 0.0005, 0.5677], ["Ga", 0.6668, 0.1667, 0.5691], ["Ga", 0.8333, 0.4993, 0.568], ["Ga", 0.9979, 0.833, 0.5664], ["Ga", 0.9999, 0.3328, 0.5685], ["N", 0.0, 0.5, 0.5536], ["N", 0.1667, 0.8333, 0.5536], ["N", 0.0, 0.0, 0.5536], ["N", 0.1667, 0.3333, 0.5536], ["N", 0.3333, 0.6667, 0.5536], ["N", 0.3333, 0.1667, 0.5536], ["N", 0.5, 0.5, 0.5536], ["N", 0.6667, 0.8333, 0.5536], ["N", 0.5, 0.0, 0.5536], ["N", 0.6667, 0.3333, 0.5536], ["N", 0.8333, 0.6667, 0.5536], ["N", 0.8333, 0.1667, 0.5536], ["Ga", 0.0, 0.5, 0.5099], ["Ga", 0.1667, 0.8333, 0.5099], ["Ga", 0.0, 0.0, 0.5099], ["Ga", 0.1667, 0.3333, 0.5099], ["Ga", 0.3333, 0.6667, 0.5099], ["Ga", 0.3333, 0.1667, 0.5099], ["Ga", 0.5, 0.5, 0.5099], ["Ga", 0.6667, 0.8333, 0.5099], ["Ga", 0.5, 0.0, 0.5099], ["Ga", 0.6667, 0.3333, 0.5099], ["Ga", 0.8333, 0.6667, 0.5099], ["Ga", 0.8333, 0.1667, 0.5099], ["N", 0.1667, 0.6667, 0.4956], ["N", 0.3333, 1.0, 0.4956], ["N", 0.1667, 0.1667, 0.4956], ["N", 0.3333, 0.5, 0.4956], ["N", 0.5, 0.8333, 0.4956], ["N", 0.5, 0.3333, 0.4956], ["N", 0.6667, 0.6667, 0.4956], ["N", 0.8333, 1.0, 0.4956], ["N", 0.6667, 0.1667, 0.4956], ["N", 0.8333, 0.5, 0.4956], ["N", 0.0, 0.8333, 0.4956], ["N", 1.0, 0.3333, 0.4956], ["Ga", 0.1667, 0.6667, 0.452], ["Ga", 0.3333, 1.0, 0.452], ["Ga", 0.1667, 0.1667, 0.452], ["Ga", 0.3333, 0.5, 0.452], ["Ga", 0.5, 0.8333, 0.452], ["Ga", 0.5, 0.3333, 0.452], ["Ga", 0.6667, 0.6667, 0.452], ["Ga", 0.8333, 1.0, 0.452], ["Ga", 0.6667, 0.1667, 0.452], ["Ga", 0.8333, 0.5, 0.452], ["Ga", 0.0, 0.8333, 0.452], ["Ga", 1.0, 0.3333, 0.452], ["N", 0.0, 0.5, 0.4377], ["N", 0.1667, 0.8333, 0.4377], ["N", 0.0, 0.0, 0.4377], ["N", 0.1667, 0.3333, 0.4377], ["N", 0.3333, 0.6667, 0.4377], ["N", 0.3333, 0.1667, 0.4377], ["N", 0.5, 0.5, 0.4377], ["N", 0.6667, 0.8333, 0.4377], ["N", 0.5, 0.0, 0.4377], ["N", 0.6667, 0.3333, 0.4377], ["N", 0.8333, 0.6667, 0.4377], ["N", 0.8333, 0.1667, 0.4377], ["Ga", 0.0, 0.5, 0.3941], ["Ga", 0.1667, 0.8333, 0.3941], ["Ga", 0.0, 0.0, 0.3941], ["Ga", 0.1667, 0.3333, 0.3941], ["Ga", 0.3333, 0.6667, 0.3941], ["Ga", 0.3333, 0.1667, 0.3941], ["Ga", 0.5, 0.5, 0.3941], ["Ga", 0.6667, 0.8333, 0.3941], ["Ga", 0.5, 0.0, 0.3941], ["Ga", 0.6667, 0.3333, 0.3941], ["Ga", 0.8333, 0.6667, 0.3941], ["Ga", 0.8333, 0.1667, 0.3941], ["N", 0.1667, 0.6667, 0.3798], ["N", 0.3333, 1.0, 0.3798], ["N", 0.1667, 0.1667, 0.3798], ["N", 0.3333, 0.5, 0.3798], ["N", 0.5, 0.8333, 0.3798], ["N", 0.5, 0.3333, 0.3798], ["N", 0.6667, 0.6667, 0.3798], ["N", 0.8333, 1.0, 0.3798], ["N", 0.6667, 0.1667, 0.3798], ["N", 0.8333, 0.5, 0.3798], ["N", 0.0, 0.8333, 0.3798], ["N", 1.0, 0.3333, 0.3798], ["H", 0.3333, 1.0, 0.357], ["H", 0.1667, 0.1667, 0.357], ["H", 0.3333, 0.5, 0.357], ["H", 0.5, 0.8333, 0.357], ["H", 0.6667, 0.6667, 0.357], ["H", 0.6667, 0.1667, 0.357], ["H", 0.8333, 0.5, 0.357], ["H", 0.0, 0.8333, 0.357], ["H", 1.0, 0.3333, 0.357], ["Ga", 0.9969, 0.5003, 0.0004], ["Ga", 0.1662, 0.8329, 0.997], ["Ga", 0.0013, 0.0036, 0.0013], ["Ga", 0.1692, 0.3306, 0.9978], ["Ga", 0.3332, 0.6675, 0.9993], ["Ga", 0.3335, 0.1675, 0.0021], ["Ga", 0.4992, 0.5004, 0.0006], ["Ga", 0.6649, 0.8354, 0.0019], ["Ga", 0.4983, 0.0031, 0.9986], ["Ga", 0.6662, 0.3362, 0.0002], ["Ga", 0.8317, 0.6748, 0.9972], ["Ga", 0.8339, 0.1678, 0.0073], ["N", 0.1657, 0.6662, 0.0135], ["N", 0.3323, 0.9983, 0.014], ["N", 0.1669, 0.168, 0.0153], ["N", 0.3308, 0.4997, 0.0137], ["N", 0.4985, 0.837, 0.0143], ["N", 0.5008, 0.3348, 0.0152], ["N", 0.6656, 0.6692, 0.0145], ["N", 0.8332, 0.001, 0.0159], ["N", 0.6662, 0.1682, 0.0143], ["N", 0.8317, 0.5055, 0.0138], ["N", 0.0008, 0.8354, 0.0135], ["N", 0.0029, 0.3345, 0.0141], ["Ga", 0.1671, 0.6675, 0.0571], ["Ga", 0.3325, 0.9987, 0.0574], ["Ga", 0.1668, 0.1673, 0.0581], ["Ga", 0.3328, 0.5, 0.0573], ["Ga", 0.4992, 0.8338, 0.0576], ["Ga", 0.5001, 0.3338, 0.0581], ["Ga", 0.6671, 0.6664, 0.0577], ["Ga", 0.8335, 0.9987, 0.0592], ["Ga", 0.6645, 0.1665, 0.0584], ["Ga", 0.833, 0.5017, 0.0573], ["Ga", 0.0003, 0.8327, 0.057], ["Ga", 0.0029, 0.3355, 0.0582], ["N", 0.0, 0.5, 0.0722], ["N", 0.1667, 0.8333, 0.0722], ["N", 0.0, 0.0, 0.0722], ["N", 0.1667, 0.3333, 0.0722], ["N", 0.3333, 0.6667, 0.0722], ["N", 0.3333, 0.1667, 0.0722], ["N", 0.5, 0.5, 0.0722], ["N", 0.6667, 0.8333, 0.0722], ["N", 0.5, 0.0, 0.0722], ["N", 0.6667, 0.3333, 0.0722], ["N", 0.8333, 0.6667, 0.0722], ["N", 0.8333, 0.1667, 0.0722], ["Ga", 0.0, 0.5, 0.1158], ["Ga", 0.1667, 0.8333, 0.1158], ["Ga", 0.0, 0.0, 0.1158], ["Ga", 0.1667, 0.3333, 0.1158], ["Ga", 0.3333, 0.6667, 0.1158], ["Ga", 0.3333, 0.1667, 0.1158], ["Ga", 0.5, 0.5, 0.1158], ["Ga", 0.6667, 0.8333, 0.1158], ["Ga", 0.5, 0.0, 0.1158], ["Ga", 0.6667, 0.3333, 0.1158], ["Ga", 0.8333, 0.6667, 0.1158], ["Ga", 0.8333, 0.1667, 0.1158], ["N", 0.1667, 0.6667, 0.1301], ["N", 0.3333, 1.0, 0.1301], ["N", 0.1667, 0.1667, 0.1301], ["N", 0.3333, 0.5, 0.1301], ["N", 0.5, 0.8333, 0.1301], ["N", 0.5, 0.3333, 0.1301], ["N", 0.6667, 0.6667, 0.1301], ["N", 0.8333, 1.0, 0.1301], ["N", 0.6667, 0.1667, 0.1301], ["N", 0.8333, 0.5, 0.1301], ["N", 0.0, 0.8333, 0.1301], ["N", 1.0, 0.3333, 0.1301], ["Ga", 0.1667, 0.6667, 0.1738], ["Ga", 0.3333, 1.0, 0.1738], ["Ga", 0.1667, 0.1667, 0.1738], ["Ga", 0.3333, 0.5, 0.1738], ["Ga", 0.5, 0.8333, 0.1738], ["Ga", 0.5, 0.3333, 0.1738], ["Ga", 0.6667, 0.6667, 0.1738], ["Ga", 0.8333, 1.0, 0.1738], ["Ga", 0.6667, 0.1667, 0.1738], ["Ga", 0.8333, 0.5, 0.1738], ["Ga", 0.0, 0.8333, 0.1738], ["Ga", 1.0, 0.3333, 0.1738], ["N", 0.0, 0.5, 0.188], ["N", 0.1667, 0.8333, 0.188], ["N", 0.0, 0.0, 0.188], ["N", 0.1667, 0.3333, 0.188], ["N", 0.3333, 0.6667, 0.188], ["N", 0.3333, 0.1667, 0.188], ["N", 0.5, 0.5, 0.188], ["N", 0.6667, 0.8333, 0.188], ["N", 0.5, 0.0, 0.188], ["N", 0.6667, 0.3333, 0.188], ["N", 0.8333, 0.6667, 0.188], ["N", 0.8333, 0.1667, 0.188], ["Ga", 0.0, 0.5, 0.2317], ["Ga", 0.1667, 0.8333, 0.2317], ["Ga", 0.0, 0.0, 0.2317], ["Ga", 0.1667, 0.3333, 0.2317], ["Ga", 0.3333, 0.6667, 0.2317], ["Ga", 0.3333, 0.1667, 0.2317], ["Ga", 0.5, 0.5, 0.2317], ["Ga", 0.6667, 0.8333, 0.2317], ["Ga", 0.5, 0.0, 0.2317], ["Ga", 0.6667, 0.3333, 0.2317], ["Ga", 0.8333, 0.6667, 0.2317], ["Ga", 0.8333, 0.1667, 0.2317], ["N", 0.1667, 0.6667, 0.246], ["N", 0.3333, 1.0, 0.246], ["N", 0.1667, 0.1667, 0.246], ["N", 0.3333, 0.5, 0.246], ["N", 0.5, 0.8333, 0.246], ["N", 0.5, 0.3333, 0.246], ["N", 0.6667, 0.6667, 0.246], ["N", 0.8333, 1.0, 0.246], ["N", 0.6667, 0.1667, 0.246], ["N", 0.8333, 0.5, 0.246], ["N", 0.0, 0.8333, 0.246], ["N", 1.0, 0.3333, 0.246], ["H", 0.3333, 1.0, 0.2687], ["H", 0.1667, 0.1667, 0.2687], ["H", 0.3333, 0.5, 0.2687], ["H", 0.5, 0.8333, 0.2687], ["H", 0.6667, 0.6667, 0.2687], ["H", 0.6667, 0.1667, 0.2687], ["H", 0.8333, 0.5, 0.2687], ["H", 0.0, 0.8333, 0.2687], ["H", 1.0, 0.3333, 0.2687], ["N", 0.3748, 0.2975, 0.9074], ["Zr", 0.8611, 0.8424, 0.691], ["N", 0.783, 0.1519, 0.8387], ["Zr", 0.505, 0.8465, 0.9373], ["O", 0.032, 0.6492, 0.7764], ["O", 0.1728, 0.4783, 0.7872], ["O", 0.1241, 0.9162, 0.8054], ["Zr", 0.0986, 0.0764, 0.8203], ["N", 0.4744, 0.4565, 0.6672], ["O", 0.5534, 0.1546, 0.8931], ["N", 0.3185, 0.3011, 0.7152], ["O", 0.7106, 0.9365, 0.7874], ["O", 0.1747, 0.4779, 0.7229], ["O", 0.8674, 0.6828, 0.6653], ["Zr", 0.9776, 0.3274, 0.6951], ["N", 0.3309, 0.7684, 0.7863], ["O", 0.6608, 0.4472, 0.9091], ["O", 0.8977, 0.2988, 0.8941], ["Zr", 0.1312, 0.8284, 0.9132], ["O", 0.1528, 0.3262, 0.6687], ["O", 0.3304, 0.1673, 0.9617], ["O", 0.1597, 0.3069, 0.9572], ["O", 0.5816, 0.7166, 0.9069], ["La", 0.7501, 0.3656, 0.864], ["O", 0.2163, 0.908, 0.7515], ["O", 0.4008, 0.8221, 0.8994], ["La", 0.0947, 0.4325, 0.9232], ["O", 0.9642, 0.4694, 0.9603], ["O", 0.5455, 0.7973, 0.8356], ["Zr", 0.4272, 0.6919, 0.8733], ["O", 0.984, 0.4883, 0.6685], ["O", 0.3572, 0.6877, 0.9585], ["O", 0.6495, 0.4261, 0.722], ["O", 0.1929, 0.8614, 0.8695], ["O", 0.8315, 0.2405, 0.7752], ["O", 0.246, 0.1426, 0.854], ["O", 0.8524, 0.3708, 0.7208], ["Zr", 0.8338, 0.0625, 0.7547], ["La", 0.0655, 0.686, 0.8327], ["O", 0.7841, 0.9044, 0.7247], ["O", 0.7928, 0.9845, 0.9042], ["Zr", 0.144, 0.1512, 0.6934], ["O", 0.5268, 0.2642, 0.841], ["La", 0.2136, 0.3213, 0.7592], ["O", 0.9221, 0.972, 0.8439], ["O", 0.4212, 0.9765, 0.8325], ["O", 0.8049, 0.7204, 0.7768], ["Zr", 0.6374, 0.5729, 0.7517], ["Zr", 0.3598, 0.509, 0.6939], ["O", 0.0518, 0.6777, 0.719], ["Zr", 0.9562, 0.2979, 0.8115], ["Zr", 0.8429, 0.5261, 0.6964], ["O", 0.3084, 0.1357, 0.6675], ["Zr", 0.8366, 0.8735, 0.9337], ["O", 0.0144, 0.1886, 0.7223], ["O", 0.0115, 0.1397, 0.7855], ["O", 0.5404, 0.0906, 0.7814], ["O", 0.362, 0.6562, 0.6673], ["Zr", 0.9966, 0.7788, 0.753], ["O", 0.7011, 0.8311, 0.6659], ["N", 0.8228, 0.6864, 0.9544], ["La", 0.5675, 0.8752, 0.7021], ["O", 0.6153, 0.3998, 0.7774], ["Zr", 0.5123, 0.5095, 0.9186], ["O", 0.0597, 0.9528, 0.7147], ["Zr", 0.4876, 0.3043, 0.6918], ["O", 0.4961, 0.496, 0.9603], ["O", 0.6928, 0.0862, 0.7308], ["O", 0.4778, 0.5422, 0.7834], ["O", 0.6814, 0.3671, 0.6674], ["O", 0.5091, 0.0146, 0.957], ["Zr", 0.9021, 0.1338, 0.8749], ["O", 0.9904, 0.6108, 0.9071], ["O", 0.3198, 0.5086, 0.8988], ["O", 0.1611, 0.8195, 0.9568], ["O", 0.0864, 0.2595, 0.8416], ["O", 0.6626, 0.3314, 0.9593], ["Zr", 0.8314, 0.5231, 0.9376], ["O", 0.9868, 0.0201, 0.9608], ["Zr", 0.3315, 0.9516, 0.7883], ["Zr", 0.479, 0.3686, 0.8118], ["O", 0.4641, 0.9648, 0.6675], ["O", 0.2595, 0.6237, 0.846], ["O", 0.5188, 0.6213, 0.7232], ["O", 0.2963, 0.2222, 0.7958], ["O", 0.0949, 0.2227, 0.9001], ["Zr", 0.4938, 0.2098, 0.9299], ["O", 0.8273, 0.6164, 0.8441], ["O", 0.9461, 0.4451, 0.832], ["O", 0.8238, 0.6801, 0.7219], ["O", 0.8504, 0.1801, 0.6679], ["N", 0.4315, 0.4915, 0.8434], ["Zr", 0.6162, 0.0043, 0.8155], ["O", 0.6792, 0.8663, 0.9612], ["O", 0.3436, 0.7791, 0.723], ["O", 0.2983, 0.0369, 0.9132], ["La", 0.2776, 0.9241, 0.701], ["Zr", 0.2754, 0.3353, 0.8698], ["Zr", 0.3734, 0.0642, 0.8671], ["O", 0.0255, 0.9328, 0.9123], ["Zr", 0.3583, 0.6189, 0.808], ["O", 0.0003, 0.0014, 0.663], ["Zr", 0.177, 0.1442, 0.9311], ["Zr", 0.1857, 0.6417, 0.749], ["O", 0.4849, 0.1466, 0.7208], ["Zr", 0.6563, 0.2406, 0.7472], ["La", 0.7479, 0.7522, 0.8264]]}, "definitions": "The barrier for holes is the channel's valence edge less the insulator's, and that for electrons is the insulator's conduction edge less the channel's. By our own rule, the glass's valence edge passes over one filled level for every 20 anions, which in oxides usually puts it 0.2 to 0.7 eV under the highest, and with nitrogen can put it further. Its conduction edge passes over up to as many empty levels that are spread over fewer than ten atoms.", "run_times": ["r²SCAN and HSE06 on the channel's crystal (4 atoms): 11 s on 16 vCPUs (Intel Xeon).", "melt, quench and vibrations of the glass with PET-MAD, 6 runs (98 atoms): 2,996 to 3,980 s each on 4 vCPUs (AMD EPYC).", "r²SCAN relaxation of the glass in the DFT code, 6 runs (98 atoms): 224 to 874 s each on 16 vCPUs (Intel Xeon).", "levels of the glass in the DFT code, once with HSE06 and twice with dielectric-dependent PBE0, 6 runs (98 atoms): 295 to 595 s each on 16 vCPUs (Intel Xeon).", "melt and quench of the insulator on the channel with PET-MAD, 10 runs (275 atoms): 1,145 to 1,849 s each on 16 vCPUs (AMD EPYC).", "r²SCAN relaxation of the stack in the DFT code, 10 runs (365 atoms): 373 to 1,210 s each on 16 vCPUs (Intel Xeon)."]}